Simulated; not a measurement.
{"property": "migration barrier of a dopant or an impurity", "host": "ZnSe", "host_structure": "zinc-blende", "guest": "H", "defect": "interstitial H", "charge": -1, "unpaired_electrons": 0, "choice_of_charge": "A rough first look in r²SCAN tried the charges +1 and −1. This one was taken as the lowest of those over part of the gap. It needn't be the stable one at a given Fermi level.", "definition": "The highest point of the lowest path that was found on which the guest can travel without end in at least one direction, counted from the defect's lowest form (a form is a relaxed local minimum), at a fixed charge and spin. As for diffusion in equilibrium, the path needn't pass through that form, though a guest that starts there has to get out of it first. The guest may take a host atom's site while that atom stays beside it (within 3.3 Å for the lowest form, unless the path has a lower one, and about 4.7 Å on the way, or 0.3 Å more in the larger cell). It leaves out the energy to form the defect, and any trapping at others.", "method": "Plane-wave PAW DFT in our DFT code, on the host's r²SCAN lattice, with the supercell fixed and all atoms free. Forms were relaxed from many starts and joined by climbing-image elastic bands, in r²SCAN at 420 eV, in 64 sites with 2×2×2 k-points. The search then went on from its low forms and hops in 128 sites with one mean-value k-point. In all it took 36 relaxations and 34 bands in r²SCAN. r²SCAN's barrier is from single points on the deciding structures, at 520 eV with 2×2×2 k-points. HSE06's adds to each of those the change from r²SCAN to HSE06 in the 64-site cell, where both relaxed the forms and the bands. HSE06 had no search of its own. The barrier has no spin polarisation. Single points at 420 eV, with the searches' k-points, then tested the lowest form and the highest saddle against r²SCAN's triplet and, if that lay under 2.5 eV above, against a start with opposite spins. Warnings about magnetism can come from those. A charged cell has a uniform background, and no correction, which would nearly cancel in a barrier. There is no zero-point, thermal, spin–orbit or added dispersion term.", "known_errors": "Against measured barriers of interstitials, r²SCAN missed 13 in covalent semiconductors, mostly silicon, by 0.11 eV on average (at worst 0.75 too low); 5 of H, Li and He in TiO₂, SnO₂ and In₂O₃ by 0.42 eV on average (at worst 1.15 too low); and 10 loosely measured ones, most in nitrides, by 0.43 eV on average (at worst 1.15 too low). HSE06 did about as well. None was of a halogen or in HfO₂, ZrO₂ or Al₂O₃, and a measured barrier can include trapping or be along a harder direction. The search can miss a lower form or path. A second one, with other random starts and twice the effort, moved 3 of 97 barriers by over 0.1 eV. VASP, on the same structures, came within 0.02 eV of 18 r²SCAN barriers of closed-shell defects in hosts with a gap, on average, and 0.11 at worst.", "migration_barrier_eV": {"r2SCAN": 1.11, "HSE06": 1.08}, "r2SCAN_barrier_is_for_travel": "in all three dimensions", "directions": {"about": "These are r²SCAN's as relaxed, and those by extent count from form A. Directions and planes are in the conventional cell, and stand for their equivalents, which together may span more dimensions than one path does. All but the lowest had a lighter search, and so are upper bounds.", "r2SCAN_barriers_by_extent_of_travel_eV": {"in all three dimensions": 1.11}}, "path": {"about": "Structures and energies here are r²SCAN's as relaxed, before the final single points, and energies count from form A. A letter stands for all of a form's copies by symmetry, and a hop may be taken either way. Up to five of the lowest forms are listed, with those on the path. Other atoms than those named may lie well off their sites.", "forms": {"A": {"r2SCAN_energy_eV": 0.0, "is": "H between the sites. Nearest to the guest are 2 Zn at 1.73 to 1.75 Å."}}, "hops": [{"hop": 1, "between": ["A", "A"], "largest_moves": "H by 3.8 Å and Zn by 1.0 Å", "r2SCAN_energies_along_it_eV": [0.0, 0.14, 0.57, 0.98, 1.11, 1.03, 0.77, 0.41, 0.07, 0.0], "is_the_highest": true}, {"hop": 2, "between": ["A", "A"], "largest_moves": "Zn by 0.7 Å and Zn by 0.7 Å", "r2SCAN_energies_along_it_eV": [0.0, 0.02, 0.05, 0.02, 0.0]}], "a_sequence_of_hops_that_repeats": [1, 2], "at_the_highest_saddle": "Nearest to the guest are 1 Zn at 1.60 Å."}, "r2SCAN_as_relaxed_by_sites_in_the_supercell_eV": {"64": 1.13, "128": 1.11, "64, for the larger cell's form and saddle": 1.13}, "structures": {"about": "The cells are the host's r²SCAN ones. The atoms are those within 4.5 Å of the guest, in Å from it, as r²SCAN relaxed them. The saddle needn't lie beside the lowest form.", "space_group": "F-43m (216)", "conventional_cell_ang": [[5.666, 0.0, 0.0], [0.0, 5.666, 0.0], [0.0, 0.0, 5.666]], "supercell_ang": [[0.0, 11.332, 11.332], [11.332, 0.0, 11.332], [11.332, 11.332, 0.0]], "lowest_form": ["H 0.00 0.00 0.00", "Zn 1.03 -1.04 -0.92", "Zn -1.04 1.03 -0.96", "Zn 1.44 1.41 1.56", "Zn -1.42 -1.46 1.56", "Se 0.06 2.90 0.19", "Se 0.01 -0.04 -2.92", "Se -2.92 -0.08 0.18", "Se 2.94 0.02 0.19", "Se -0.04 -2.95 0.18", "Se 0.01 -0.03 2.98"], "highest_saddle": ["H 0.00 0.00 0.00", "Zn -0.01 -0.03 1.60", "Se -1.75 1.69 0.77", "Se 1.71 -1.76 0.75", "Se 1.39 1.37 -2.07", "Zn -0.13 2.77 -0.68", "Zn 2.78 -0.14 -0.68", "Se -1.41 -1.43 -2.05", "Zn -2.83 0.08 -0.68", "Zn 0.09 -2.85 -0.68", "Zn -0.02 -0.03 -3.50", "Se 1.32 1.32 3.35", "Se -1.36 -1.37 3.35", "Zn 2.79 2.78 2.07", "Se 1.37 4.22 0.67", "Se 4.23 1.36 0.67"]}, "warnings_in_any_run_including_those_set_aside": {"cutoff_below_recommended": "The cutoff of 420 eV is below the recommended 500 eV.", "neb_end_point": "The first end point is roughly 0.003 eV above its minimum, with a residual force of 0.0333 eV/Å, so the barrier from this end point is underestimated.", "lost_moment": "An atom or the cell lost its initial magnetic moment."}, "run_times": ["a first look at one charge, with several r²SCAN relaxations side by side, in our DFT code (65 atoms): 865 s on 16 vCPUs (AMD EPYC).", "a stretch of the search, which is many r²SCAN relaxations and elastic bands, in our DFT code, 4 runs (65 to 129 atoms): 1,498 to 6,588 s each on 16 vCPUs (AMD EPYC).", "r²SCAN single point, in our DFT code, 2 runs (65 atoms): 73 to 75 s each on 16 vCPUs (AMD EPYC).", "r²SCAN single point, at the higher cutoff and on the finer mesh, in our DFT code, 2 runs (129 atoms): 180 to 214 s each on 16 vCPUs (AMD EPYC).", "relaxations in r²SCAN and then in HSE06, in our DFT code (65 atoms): 308 s on 16 vCPUs (AMD EPYC).", "elastic bands in r²SCAN and then in HSE06, with their ends' relaxations, in our DFT code (65 atoms): 1,503 s on 16 vCPUs (AMD EPYC).", "HSE06 single point, in our DFT code (65 atoms): 301 s on 16 vCPUs (AMD EPYC).", "r²SCAN single points that test a closed shell against spin-polarised states, in our DFT code (129 atoms): 339 s on 16 vCPUs (AMD EPYC).", "r²SCAN and HSE06 single points that test a closed shell against spin-polarised states, in our DFT code, 2 runs (65 atoms): 996 to 1,115 s each on 16 vCPUs (AMD EPYC)."]}